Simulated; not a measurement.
{"formula": "Cs2Li2SnBr6", "space_group": "C2/m", "property": "Bader charges", "method": {"name": "r²SCAN+rVV10, with Bader's analysis of the density", "program": "our DFT code", "known_error": "In our tests on over 100 crystals, our DFT code's and VASP's mean charges of an element differed by 0.01 e in the median, and by about 0.3 e at most, in perchlorates, where our DFT code's match a calculation with all the electrons."}, "notes": ["A Bader charge is not an oxidation state: in a salt it's usually smaller, and in an alloy it also counts how the atoms share the space.", "Our own script averages the atoms' charges, and gives any maximum of the density on a bond between two like atoms of a non-metal or metalloid to those atoms.", "The values leave out spin–orbit coupling.", "The remaining notes are on the crystal's structure and ground state.", "The gap of a halide in r²SCAN+rVV10 is typically 25 to 35% too narrow, by our tests."], "structure": {"cell": {"a": 13.703, "b": 7.865, "c": 8.116, "beta": 116.59}, "sites": [["Cs", "4i", 0.2193, 0, 0.6895], ["Li", "4i", 0.4335, 0, 0.2573], ["Sn", "2a", 0, 0, 0], ["Br", "4i", 0.241, 0, 0.1554], ["Br", "8j", 0.0406, 0.2498, 0.2955]], "relaxed_in": "r²SCAN+rVV10", "starting_structure": "a calculated one from the Alexandria database"}, "values": {"mean_charges_e": {"Cs": 0.86, "Li": 0.89, "Sn": 1.22, "Br": -0.79}, "mean_basin_volumes_Å3": {"Cs": 41.3, "Li": 4.1, "Sn": 23.3, "Br": 45.3}}, "ground_state": {"method": "r²SCAN+rVV10", "program": "our DFT code", "energy_above_hull_meV_per_atom": 66, "magnetic_order": "none"}, "run_times": {"this_property": ["Our DFT code, r²SCAN+rVV10 single point with Bader charges (11 atoms, 120 k-points): 22 s on 16 vCPUs (Intel Xeon)."]}}